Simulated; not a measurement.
{"step": "CH2CNH* → CH2CN* + H*", "face": "IrSi(011)", "about": "Part of a network of reactions for the thermal atomic layer deposition of IrSi on itself. The slab was cut from the crystal at rev-vdW-DF2's lattice (a = 5.556, b = 3.295, c = 6.265 Å), and is 7.4 Å thick, with its lowest 50% of atoms held and Si outermost. In rev-vdW-DF2 it had the lowest surface energy, by only 1 to 3%, of 38 endings of 9 low-index faces that aren't polar, each in its smallest cell, at chemical potentials midway between those of the film's equilibria with its two neighbouring solids. In rev-vdW-DF2's tests of this slab with Cl, CO and an adatom, a finer k-mesh than the energies' moved an energy of adsorption by up to 0.03 eV (1.6%), and more held layers by 0.07 eV (4.1%), where the percentages are of those energies' mean size.", "method": "Plane-wave PAW DFT in our DFT code. rev-vdW-DF2 made the structures and vibrations, from starts that learned potentials proposed, and r²SCAN+rVV10, optB88-vdW and RPBE are single points on those structures. optB88-vdW is close kin to rev-vdW-DF2, so their agreement shows little, and RPBE has no dispersion, so it binds large fragments too weakly. A star marks what is adsorbed. Each fragment is alone in its cell on a clean face, where a film that grows is crowded and rough. Energies are electronic, with no zero-point energy unless they say so. The slab is Ir48Si48, with its lowest 48 atoms held, in a cell of 1.57 nm² by 22.5 Å, with a dipole correction. Its k-mesh is 2×2 shifted for structures and 2×2 shifted for energies, which are extrapolated from a Gaussian smearing of 0.2 eV. Each energy had a search for lower electronic states. rev-vdW-DF2's also tested for a magnet, and the other methods have spin only where it found one. Wavenumbers are with the slab held still, so by the reduced mass the stretch of a bond to one of its atoms is too low, by up to about half where that atom is much the lighter. Reactants and products are each at their lowest found, and apart, from runs that aren't among those timed here. Free molecules and solids were relaxed in rev-vdW-DF2 too, in cells and meshes of their own, and each method has one cutoff for them and the slab. Atoms count as bonded within 1.22 times the sum of their covalent radii plus 0.1 Å, and hollows of different stacking aren't told apart.", "search": "The learned potential PET-MAD began 18 scans and 40 guesses with the bonds half made, and refined the lowest, which it also tried at 24 other places. Another learned potential climbed from 32 copies of the lowest tops. DFT tried 4 of the lowest paths, and a lower one may exist. Moves between sites and conformers are taken to be faster than the step. One calculator jumped between all these structures, which is the likely cause of any warning on its trajectory's energy.", "known_errors": ["Against 15 barriers of small molecules on Ru, Rh, Ir and NiAl, derived from measurements (three are those of functionals that match molecular beams, one of them RPBE), the mean absolute error was 0.41 eV (46% of the mean size) in rev-vdW-DF2, 0.50 (55%) in r²SCAN+rVV10, 0.35 (39%) in optB88-vdW and 0.16 (18%) in RPBE. On average rev-vdW-DF2 put the 7 from the gas 0.56 eV (77%) too low, the 5 splittings on the surface 0.29 eV (31%) too low and the 3 recombinations 0.28 eV (22%) too high. In rev-vdW-DF2, 29 differences between them of over 0.2 eV (0.87 on average) were 58% off, and 86% had the right sign. So rev-vdW-DF2 missed our pass mark (0.2 eV and 25%, with differences under 50% off and 85% right in sign). RPBE met it. Trends between faces are barely tested. No measured case had a halogen, a precursor or a large ligand, or was on Mo or a silicide.", "A random 162 steps were searched again on PET-MAD alone, about three times as hard and from another seed. In rev-vdW-DF2 its top was over 0.1 eV lower (about 14% of a typical barrier) in 24, and that much higher in 11. Only 10 of the lower ones were converged saddles that lead to the products, and those were at most 0.5 eV lower.", "As a test of the program alone, VASP made r²SCAN+rVV10 single points on the same structures for 1099 steps of smaller fragments without spin. Its barriers differed from our DFT code's by a mean 0.004 eV (0.6% of their mean size), and by at most 0.03."], "outcome": "The top is a saddle that was converged on DFT's forces, with a negative curvature along its mode. DFT relaxations from its two sides gave the structures before and after it. Those could stop at 0.05 eV/Å, so either may be a shelf and no true minimum.", "top_above_the_reactants_eV": {"rev-vdW-DF2": 1.52, "r²SCAN+rVV10": 1.66, "optB88-vdW": 1.59, "RPBE": 1.7, "range": "0.18 eV, 11% of their mean size (0.14 eV without RPBE)"}, "top_above_the_free_molecule_eV": {"rev-vdW-DF2": -1.0, "r²SCAN+rVV10": -1.29, "optB88-vdW": -0.78, "RPBE": 0.06, "range": "1.35 eV, 173% of their mean size (0.51 eV without RPBE)", "signs": "differ, but only by RPBE's"}, "reaction_energy_eV": {"rev-vdW-DF2": 0.43, "r²SCAN+rVV10": 0.42, "optB88-vdW": 0.36, "RPBE": 0.28, "range": "0.15 eV, 40% of their mean size (0.07 eV without RPBE)", "signs": "agree"}, "rates": {"about": "By transition-state theory, at kT/h over the highest in free energy of the top and the two sides, with no tunnelling, diffusion or count of equivalent paths. Where two fragments meet, a constant is per site, and is to be multiplied by both coverages. The adsorbate's atoms vibrate harmonically on a rigid slab, with imaginary modes and those under 50 cm⁻¹ raised to that, which understates the entropy of what is loosely bound.", "°C": [200, 300, 400], "forward": {"rev-vdW-DF2_zero_point_change_to_the_top_eV": -0.19, "rev-vdW-DF2_prefactor_over_the_top_at_300_°C_per_s": "8.6e+12", "log10_rate_constant_per_s": {"rev-vdW-DF2": [-1.3, 1.2, 3.0], "r²SCAN+rVV10": [-2.8, 0.0, 1.9], "optB88-vdW": [-2.0, 0.6, 2.5], "RPBE": [-3.2, -0.3, 1.7], "range": [1.9, 1.5, 1.3], "range_without_RPBE": [1.5, 1.2, 1.1]}}, "backward": {"rev-vdW-DF2_zero_point_change_to_the_top_eV": -0.04, "rev-vdW-DF2_prefactor_over_the_top_at_300_°C_per_s": "8.3e+11", "log10_rate_constant_per_s": {"rev-vdW-DF2": [0.8, 2.7, 4.0], "r²SCAN+rVV10": [-0.9, 1.3, 2.9], "optB88-vdW": [-0.7, 1.4, 3.0], "RPBE": [-2.7, -0.2, 1.6], "range": [3.5, 2.9, 2.4], "range_without_RPBE": [1.7, 1.4, 1.1]}}, "from_the_gas": {"about": "Of an ideal gas that is trapped at every collision, and then either leaves or takes this step, on 15 sites a nm².", "collisions_per_site_and_s_at_10_Pa": [13000.0, 11000.0, 11000.0], "log10_chance_per_collision": {"rev-vdW-DF2": [0.0, 0.0, 0.0], "r²SCAN+rVV10": [0.0, 0.0, 0.0], "optB88-vdW": [0.0, 0.0, -0.1], "RPBE": [-5.6, -5.6, -5.5], "range": [5.6, 5.6, 5.5], "range_without_RPBE": [0.0, 0.0, 0.1]}}}, "in_rev-vdW-DF2": {"apart": {"CH2CNH*": "C to 1 Si; C to 1 Ir and 2 Si; N to 1 Si", "CH2CN*": "C to 1 Si; N to 1 Si", "H*": "H to 1 Ir"}, "along_the_path": {"before": {"eV_against_the_top_on_the_structures_mesh": -1.39, "parting_N5–H6_Å": 1.02, "bonded": "C to 1 Ir (×2); N to 1 Si"}, "top": {"eV_against_the_top_on_the_structures_mesh": 0.0, "parting_N5–H6_Å": 1.39, "bonded": "C to 1 Ir; C to 1 Ir and 1 Si; N to 1 Si; H to 1 Ir"}, "after": {"eV_against_the_top_on_the_structures_mesh": -0.82, "parting_N5–H6_Å": 2.61, "bonded": "C to 1 Ir; C to 1 Ir and 1 Si; N to 1 Si; H to 1 Ir"}}, "at_the_top": {"bonds_to_the_slab_Å": {"C1–Ir(s)": [2.21], "C4–Ir(s)": [2.07], "C4–Si(s)": [2.37], "N5–Si(s)": [1.78], "H6–Ir(s)": [1.96]}, "own_bonds_Å": {"C1–H2": 1.1, "C1–H3": 1.1, "C1–C4": 1.45, "C4–N5": 1.32}, "bader_charge_e": -0.86, "bader_charges_e": {"C1": -0.09, "H2": 0.03, "H3": 0.03, "C4": 0.39, "N5": -1.43, "H6": 0.2}, "work_function_eV": {"clean": 4.95, "with_it": 4.96}, "d_band_centre_of_the_bonded_atoms_when_clean_eV": -2.1, "largest_move_of_a_slab_atom_Å": 0.23, "wavenumbers_cm-1": "1444i 179 247 301 408 473 527 677 762 898 987 1025 1076 1125 1369 1407 2954 3022", "structure_Å": "C1 0.00 0.00 1.46; H2 0.80 0.35 2.13; H3 -0.48 -0.91 1.85; C4 -0.97 1.02 1.10; N5 -0.98 2.29 1.47; H6 0.02 3.08 0.92; Ir(s) 0.67 -0.42 -0.61; Ir(s) -1.95 0.50 -0.64; Si(s) -1.85 2.97 0.07; Ir(s) 0.17 4.05 -0.78"}}, "notes": ["No barrier was sought between the gas and its adsorbed state."], "run_times": ["a search for a fragment's poses with the learned potential PET-MAD (102 atoms): 214 s on 16 vCPUs (AMD EPYC).", "a search for a step's saddles with the learned potential PET-MAD (102 atoms): 997 s on 16 vCPUs (Intel Xeon).", "rev-vdW-DF2 search for a saddle and its ends in our DFT code, with the learned potential PET-MAD choosing the steps, 2 runs (102 atoms): 780 to 902 s each on 16 vCPUs (AMD EPYC, Intel Xeon).", "rev-vdW-DF2 relaxation of a slab in our DFT code (96 atoms): 55 s on 16 vCPUs (AMD EPYC).", "rev-vdW-DF2 single point on a slab in our DFT code, with a search for lower electronic states, 3 runs (96 to 102 atoms): 24 to 403 s each on 16 vCPUs (AMD EPYC, Intel Xeon).", "r²SCAN+rVV10 single point on a slab in our DFT code, with a search for lower electronic states, 2 runs (96 to 102 atoms): 126 to 179 s each on 16 vCPUs (AMD EPYC).", "optB88-vdW single point on a slab in our DFT code, with a search for lower electronic states, 2 runs (96 to 102 atoms): 24 to 154 s each on 16 vCPUs (AMD EPYC, Intel Xeon).", "RPBE single point on a slab in our DFT code, with a search for lower electronic states, 2 runs (96 to 102 atoms): 22 to 26 s each on 16 vCPUs (AMD EPYC).", "searches for saddles and their ends with a learned potential, and not DFT (102 atoms): 13 s on one shared H100.", "rev-vdW-DF2 force constants of an adsorbate by finite differences in our DFT code (102 atoms): 1,296 s on 16 vCPUs (Intel Xeon)."]}